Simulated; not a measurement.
{"formula": "BaSrMg2Sn2", "space_group": "P-3m1", "property": "orbital make-up of the electronic states", "method": {"name": "r²SCAN, with Löwdin's projections of the states", "program": "our DFT code", "known_error": "In our tests on 61 crystals, our DFT code and VASP agreed within 0.05 eV on a centre and 1 point on a share nine times in ten, but another choice of orbitals often changes a share by 10 to 60% of itself, and typically moves a centre by 0.1 eV, or by 0.3 for an early metal's d and 0.7 for a metal's p."}, "notes": ["Our DFT code projects the states on free atoms' orbitals, made orthogonal by Löwdin's method, and our own script averages over energy, so counts and shares are approximate.", "A shell's centre is the mean energy of the middle 80% of its filled states, over all its element's atoms, and its marks are the means around their 10% and 90% points. Its count includes its share of the bonds, so a formally empty shell has one too.", "Energies are from the Fermi level, and states are counted down to −17 eV. A shell may have gaps between its marks, so its centre is a mean and needn't be a level. Weight in a distant band can pull a mark far out, and the centre too.", "Densities of states are of both spins, and are converged to about 5%, except beside narrow peaks and in dips. Those at the Fermi level are averaged over about 0.1 eV, so beside a steep edge they take in its tail.", "The rest of the states lies in shells that aren't named, such as most elements' outer s, or in no orbital, as between the atoms. Most metals' empty p shells aren't projected on, so their neighbours' counts and shares take in part of that weight.", "The empty d shells of Ba and Sr are projected on for the shares, and not for the counts.", "The d shells of Ba and Sr are wide enough to take in part of the neighbours' states, so their weight at the Fermi level can be too high.", "These states are calculated without spin–orbit coupling, which would split Ba 5p and Sn 5p."], "values": {"filled_shells": {"Ba 5p": {"electrons_per_atom": 6.0, "centre_eV": -14.18, "lower_mark_eV": -14.2, "upper_mark_eV": -14.1}, "Sn 5s": {"electrons_per_atom": 1.7, "centre_eV": -7.31, "lower_mark_eV": -7.8, "upper_mark_eV": -5.4}, "Sn 5p": {"electrons_per_atom": 4.4, "centre_eV": -1.79, "lower_mark_eV": -3.5, "upper_mark_eV": -0.8}}, "states_at_the_fermi_level_per_eV_per_atom": 0.099, "mean_states_per_eV_per_atom_in_ranges_from_the_fermi_level": {"−1.5 to 0 eV": 0.54, "−0.3 to 0 eV": 0.079, "0 to 0.3 eV": 0.12, "0 to 1.5 eV": 0.46}, "shares_at_the_fermi_level_percent": {"Sn 5p": 33, "Ba 5d": 30, "Sr 4d": 18, "Sn 5s": 1, "the rest": 17}, "states_at_the_fermi_level_per_eV_per_atom_of_its_element": {"Ba 5d": 0.18, "Sr 4d": 0.11, "Sn 5s": 0.004, "Sn 5p": 0.098}}, "structure": {"cell": {"a": 5.012, "c": 8.874}, "sites": [["Ba", "1a", 0, 0, 0], ["Sr", "1b", 0, 0, 0.5], ["Mg", "2d", "1/3", "2/3", 0.2898], ["Sn", "2d", "1/3", "2/3", 0.7314]], "relaxed_in": "r²SCAN", "starting_structure": "a calculated one from the Alexandria database"}, "ground_state": {"method": "r²SCAN", "program": "our DFT code", "energy_above_hull_meV_per_atom": 57, "magnetic_order": "none"}, "notes_on_the_results": {"notes": ["Within 1.5 eV of the Fermi level the density of states, per eV and atom and averaged over about 0.1 eV, is highest (1.22) at −1.35 eV. It stays above half of that from −1.93 to −1.07 eV, which reaches beyond those 1.5 eV. Within 1.5 eV of the Fermi level it is lowest (0.075) at −0.10 eV."]}, "run_times": {"this_property": ["Our DFT code, r²SCAN single point with density of states, 2 runs (6 atoms, 256 k-points, 1,800-point k-mesh for the density of states): 11 to 16 s each on 16 vCPUs (AMD EPYC).", "Of these, the runs added for the analysis of the shells (methods run: r²SCAN) used 2.9 vCPU-minutes.", "Of these, the runs added for the analysis of the Fermi level (methods run: r²SCAN) used 4.3 vCPU-minutes.", "A calculation may also rest on runs that weren't added for it."]}}